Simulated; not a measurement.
{"series": "X–H → bare X + H on a nearby anion (X is the site's own atom), at the dangling bond that H160 leaves in a stack of Si₃N₄ on the polar faces of Al₀.₂₅Ga₀.₇₅N, and in stacks of the same bonding, by the channel's share of Al", "what_changes": "the channel's share of Al", "about": "These values are gathered from the members' own records, and the series may have further members that aren't given here. A pair of members is compared in the methods that have both. The methods disagree on it if two put it in opposite orders, each by more than any stated margin, and it's otherwise too close to tell if one is within that margin. Signs are counted likewise. A percentage is null where the mean size is within the margin. Agreement between methods doesn't show that they're right.", "quantities": [{"quantity": "the barrier from the start, in eV", "methods_and_checks": ["Plane-wave PAW DFT, with waves that fade out about a cutoff of 510 eV and end at 561, the one k-point (¼, ¼, ¼) and 0.01 eV of Gaussian smearing. A learned potential proposed each route, and r²SCAN and HSE06 each relaxed its ends and its elastic band, unless a member's note says otherwise. The other hybrids are single points on HSE06's path, and the other functionals on r²SCAN's. Each member has its own lowest route, so the partner atoms can differ, as well as what the series changes. A route has a start and an end. Each is this route's own local minimum, with the reactants or the products side by side, and their lowest form can lie well under it. Against 10 measured activation energies of H₂'s reaction with dangling bonds and of the H's loss, with zero-point terms, HSE06 was 0.35 eV off on average (16% of their size). That missed our marks, but beat predicting no change between like cases. The others' mean misses were: HISS 0.36 eV (17%), r²SCAN 0.39 eV (18%). At the Si and Ge of a channel, its barriers counted from H₂ in the gas were on average 0.33 eV too low (21%), and its energies to free an H atom 0.48 eV too high (18%). Some of the measured barriers count from H₂ dissolved in the oxide, which could move that first error by 0.1 eV (6%) either way. Those are all in Si, SiGe, SiC or SiO₂, and no other material's, passivant's or step's energy was checked."], "members": [{"member": "0%: a dangling bond on Ga, backed by three N, with GaN"}, {"member": "25%: a dangling bond on Ga, backed by three N, with Al₀.₂₅Ga₀.₇₅N", "note": "In r²SCAN another route's end, with the products placed otherwise, lies 0.39 eV under this one's, so the barrier from there is that much higher."}]}, {"quantity": "the reverse barrier, in eV", "methods_and_checks": ["Plane-wave PAW DFT, with waves that fade out about a cutoff of 510 eV and end at 561, the one k-point (¼, ¼, ¼) and 0.01 eV of Gaussian smearing. A learned potential proposed each route, and r²SCAN and HSE06 each relaxed its ends and its elastic band, unless a member's note says otherwise. The other hybrids are single points on HSE06's path, and the other functionals on r²SCAN's. Each member has its own lowest route, so the partner atoms can differ, as well as what the series changes. A route has a start and an end. Each is this route's own local minimum, with the reactants or the products side by side, and their lowest form can lie well under it. Against 10 measured activation energies of H₂'s reaction with dangling bonds and of the H's loss, with zero-point terms, HSE06 was 0.35 eV off on average (16% of their size). That missed our marks, but beat predicting no change between like cases. The others' mean misses were: HISS 0.36 eV (17%), r²SCAN 0.39 eV (18%). At the Si and Ge of a channel, its barriers counted from H₂ in the gas were on average 0.33 eV too low (21%), and its energies to free an H atom 0.48 eV too high (18%). Some of the measured barriers count from H₂ dissolved in the oxide, which could move that first error by 0.1 eV (6%) either way. Those are all in Si, SiGe, SiC or SiO₂, and no other material's, passivant's or step's energy was checked."], "members": [{"member": "0%: a dangling bond on Ga, backed by three N, with GaN", "HSE06": 1.35, "HISS": 1.44, "r²SCAN": 1.3, "RPBE": 1.27}, {"member": "25%: a dangling bond on Ga, backed by three N, with Al₀.₂₅Ga₀.₇₅N", "note": "In r²SCAN another route's end, with the products placed otherwise, lies 0.39 eV under this one's, so the barrier from there is that much higher.", "HSE06": 0.94, "HISS": 0.94, "r²SCAN": 0.83, "RPBE": 1.0}], "agreement": {"margin": 0.05, "all methods": {"on_each_member's_sign": {"agree": 2, "disagree": 0}, "on_each_pair's_order": {"agree": 1, "disagree": 0}}, "HISS against HSE06": {"on_each_member's_sign": {"agree": 2, "disagree": 0}, "on_each_pair's_order": {"agree": 1, "disagree": 0}, "mean_difference": 0.045, "mean_absolute_difference_as_percent_of_the_mean_size": 3.9, "mean_absolute_difference_in_changes_between_members_as_percent_of_their_mean_size": 22.0}, "r²SCAN against HSE06": {"on_each_member's_sign": {"agree": 2, "disagree": 0}, "on_each_pair's_order": {"agree": 1, "disagree": 0}, "mean_difference": -0.08, "mean_absolute_difference_as_percent_of_the_mean_size": 7.0, "mean_absolute_difference_in_changes_between_members_as_percent_of_their_mean_size": 14.6}, "RPBE against HSE06": {"on_each_member's_sign": {"agree": 2, "disagree": 0}, "on_each_pair's_order": {"agree": 1, "disagree": 0}, "mean_difference": -0.01, "mean_absolute_difference_as_percent_of_the_mean_size": 6.1, "mean_absolute_difference_in_changes_between_members_as_percent_of_their_mean_size": 34.1}}}, {"quantity": "the reaction energy, in eV", "methods_and_checks": ["Plane-wave PAW DFT, with waves that fade out about a cutoff of 510 eV and end at 561, the one k-point (¼, ¼, ¼) and 0.01 eV of Gaussian smearing. A learned potential proposed each route, and r²SCAN and HSE06 each relaxed its ends and its elastic band, unless a member's note says otherwise. The other hybrids are single points on HSE06's path, and the other functionals on r²SCAN's. Each member has its own lowest route, so the partner atoms can differ, as well as what the series changes. A route has a start and an end. Each is this route's own local minimum, with the reactants or the products side by side, and their lowest form can lie well under it. Against 10 measured activation energies of H₂'s reaction with dangling bonds and of the H's loss, with zero-point terms, HSE06 was 0.35 eV off on average (16% of their size). That missed our marks, but beat predicting no change between like cases. The others' mean misses were: HISS 0.36 eV (17%), r²SCAN 0.39 eV (18%). At the Si and Ge of a channel, its barriers counted from H₂ in the gas were on average 0.33 eV too low (21%), and its energies to free an H atom 0.48 eV too high (18%). Some of the measured barriers count from H₂ dissolved in the oxide, which could move that first error by 0.1 eV (6%) either way. Those are all in Si, SiGe, SiC or SiO₂, and no other material's, passivant's or step's energy was checked."], "members": [{"member": "0%: a dangling bond on Ga, backed by three N, with GaN", "HSE06": 1.27, "HISS": 1.5, "r²SCAN": 1.26, "RPBE": 1.04}, {"member": "25%: a dangling bond on Ga, backed by three N, with Al₀.₂₅Ga₀.₇₅N", "note": "In r²SCAN another route's end, with the products placed otherwise, lies 0.39 eV under this one's, so the barrier from there is that much higher.", "HSE06": 1.69, "HISS": 1.87, "r²SCAN": 1.71, "RPBE": 1.46}], "agreement": {"margin": 0.05, "all methods": {"on_each_member's_sign": {"agree": 2, "disagree": 0}, "on_each_pair's_order": {"agree": 1, "disagree": 0}}, "HISS against HSE06": {"on_each_member's_sign": {"agree": 2, "disagree": 0}, "on_each_pair's_order": {"agree": 1, "disagree": 0}, "mean_difference": 0.205, "mean_absolute_difference_as_percent_of_the_mean_size": 13.9, "mean_absolute_difference_in_changes_between_members_as_percent_of_their_mean_size": 11.9}, "r²SCAN against HSE06": {"on_each_member's_sign": {"agree": 2, "disagree": 0}, "on_each_pair's_order": {"agree": 1, "disagree": 0}, "mean_difference": 0.005, "mean_absolute_difference_as_percent_of_the_mean_size": 1.0, "mean_absolute_difference_in_changes_between_members_as_percent_of_their_mean_size": 7.1}, "RPBE against HSE06": {"on_each_member's_sign": {"agree": 2, "disagree": 0}, "on_each_pair's_order": {"agree": 1, "disagree": 0}, "mean_difference": -0.23, "mean_absolute_difference_as_percent_of_the_mean_size": 15.5, "mean_absolute_difference_in_changes_between_members_as_percent_of_their_mean_size": 0.0}}}, {"quantity": "the top's height over the separated reactants, with the site neutral, any molecule in the gas and any carrier at the band edge of the material that each member names, in eV", "methods_and_checks": ["Plane-wave PAW DFT, with waves that fade out about a cutoff of 510 eV and end at 561, the one k-point (¼, ¼, ¼) and 0.01 eV of Gaussian smearing. A learned potential proposed each route, and r²SCAN and HSE06 each relaxed its ends and its elastic band, unless a member's note says otherwise. The other hybrids are single points on HSE06's path, and the other functionals on r²SCAN's. Each member has its own lowest route, so the partner atoms can differ, as well as what the series changes. A route has a start and an end. Each is this route's own local minimum, with the reactants or the products side by side, and their lowest form can lie well under it. Against 10 measured activation energies of H₂'s reaction with dangling bonds and of the H's loss, with zero-point terms, HSE06 was 0.35 eV off on average (16% of their size). That missed our marks, but beat predicting no change between like cases. The others' mean misses were: HISS 0.36 eV (17%), r²SCAN 0.39 eV (18%). At the Si and Ge of a channel, its barriers counted from H₂ in the gas were on average 0.33 eV too low (21%), and its energies to free an H atom 0.48 eV too high (18%). Some of the measured barriers count from H₂ dissolved in the oxide, which could move that first error by 0.1 eV (6%) either way. Those are all in Si, SiGe, SiC or SiO₂, and no other material's, passivant's or step's energy was checked."], "members": [{"member": "0%: a dangling bond on Ga, backed by three N, with GaN"}, {"member": "25%: a dangling bond on Ga, backed by three N, with Al₀.₂₅Ga₀.₇₅N", "note": "In r²SCAN another route's end, with the products placed otherwise, lies 0.39 eV under this one's, so the barrier from there is that much higher."}]}]}